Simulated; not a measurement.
{"formula": "Na2MgPuCl8", "space_group": "P2/m", "property": "band gap", "method": {"name": "HSE06, without phonons or spin–orbit coupling", "program": "dft", "known_error": "We have no test on such magnets, and in our tests on four magnetic dioxides of actinides HSE06 missed the measured gap by 0.3 eV on average."}, "notes": ["Spin–orbit coupling, which is left out, splits a partly filled f shell, and may change this gap markedly.", "Coordinates of k are in the reciprocal axes of the conventional cell.", "The remaining notes are on the crystal's structure and ground state.", "A partly filled 5f shell has several states in r²SCAN, and a calculation can end in one that is up to 0.1 eV per atom above the lowest, with another gap and another ranking of the magnetic orders.", "r²SCAN puts the filled 5f levels of plutonium too high and the empty ones too low, so the real gap may be much wider than r²SCAN's, as it was by 1.5 to 2 eV in our tests of three dioxides.", "r²SCAN+rVV10 can choose the wrong magnetic order, or give one to a crystal that really has none."], "caution": "The crystal's structure or ground state is in some doubt; see the notes after the results.", "values": {"band_gap_eV": 2.07, "gap_type": "direct", "valence_top_at": "zone-boundary point k = (0.5, 0, 0)", "conduction_bottom_at": "zone-boundary point k = (0.5, 0, 0)", "least_direct_gap_eV": 2.07, "band_gap_with_spin_orbit_eV": null}, "structure": {"cell": {"a": 6.042, "b": 7.913, "c": 6.396, "beta": 92.94}, "sites": [["Na", "2i", 0, 0.2303, 0], ["Mg", "1g", 0.5, 0, 0.5], ["Pu", "1h", 0.5, 0.5, 0.5], ["Cl", "2m", 0.2587, 0, 0.1936], ["Cl", "2n", 0.2444, 0.5, 0.164], ["Cl", "4o", 0.2729, 0.2493, 0.6499]], "relaxed_in": "r²SCAN+rVV10", "starting_structure": "a calculated one from the Alexandria database"}, "ground_state": {"method": "r²SCAN+rVV10", "program": "dft", "energy_above_hull_meV_per_atom": 42, "band_gap_eV": 0.99, "band_gap_with_spin_orbit_eV": 1.01, "magnetic_order": "ferromagnetic", "kind_of_order_is_decided_in_this_method": false}, "notes_on_the_results": {"notes": ["Both edges belong to the majority spin.", "HSE06 with spin–orbit coupling isn't set up here for magnets. The change that the coupling makes in r²SCAN+rVV10 would leave a gap of 2.09 eV, but what it does to this partly filled shell there needn't hold in HSE06.", "The remaining notes are on the crystal's structure and ground state.", "The ground state's moments on plutonium are the spins alone, without the orbital moments that spin–orbit coupling brings. The real moments on plutonium, and their order, may be quite different, or they may vanish.", "The magnetic order is undecided, since the lowest states are too close to rank with confidence.", "A run with spin–orbit coupling can settle in several states, so it was started both afresh and from the saved density of a run without the coupling. The start from the density gives the values with the coupling, since it ended 22 meV per Pu atom below the fresh start, which had a gap of 1.16 eV. These starts can't rule out a still lower state. Each run that read the density was on the DFT code, and its time includes a repeat of the run that saved it."]}, "run_times": {"this_property": ["HSE06 single point with band energies, 2 runs (12 atoms, 36 k-points, bands at 7 k-points, spin-polarised): 5.3 to 6.4 min each on 16 vCPUs (Intel Xeon).", "PBEsol+U single point, 2 runs (12 atoms, 8 k-points, spin-polarised): 15 to 18 s each on 4 vCPUs (Intel Xeon).", "PBEsol+U search for the lowest filling of the orbitals (12 atoms, 8 k-points, spin-polarised, light settings): 42 s on 4 vCPUs (Intel Xeon).", "Together these used 3.2 vCPU-hours."]}}